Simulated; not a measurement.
{"formula": "Li3Ni4SbO8", "space_group": "C2/m", "property": "relaxed structure and formation energy", "method": {"name": "r²SCAN+U (U = 2.4 eV on Ni)", "program": "dft", "known_error": "On oxides and halides with a U in our tests, it missed measured formation enthalpies by 0.03 eV per atom and volumes by 1% on average. Its competing phases and elements may have used any of our builds. Put on one zero, their energies agreed within 0.13 meV per atom in nine of ten, but about one magnetic run in fifty ended in another state."}, "notes": ["A learned potential took the relaxation's first steps, and DFT finished it. No distortion of lower symmetry was looked for, except any that an order of spins or orbitals brings, so the crystal may be unstable against one.", "The values with spin–orbit coupling rest on a further run, with no atom moved and the spins started along c. All the others leave it out.", "The hull is built from a list of measured and predicted phases of these elements, in the same method. Most of those were relaxed by a learned potential and then loosely by DFT, which in a few left the potential's cell as it was.", "The energies of the metals with a U, and of O₂, F₂ and Cl₂, each have a shift that is fitted to measured formation enthalpies.", "A label such as Li1 counts that element's sites, in the structure's order.", "The formation energy is relative to bcc Li, Ni's fitted energy, rhombohedral Sb and O₂'s fitted energy.", "Our list of phases has no other structure of this formula, so none was compared.", "The relaxed crystal is itself among the listed phases, one from the Materials Project.", "In our tests on oxides of divalent Mn or Ni, the gap in r²SCAN with a U was mostly too narrow, by up to 1.8 eV.", "r²SCAN+U can choose the wrong magnetic order, or give one to a crystal that really has none."], "structure": {"cell": {"a": 10.179, "b": 6.018, "c": 6.016, "beta": 125.59}, "sites": [["Li", "2a", 0, 0, 0], ["Li", "4f", 0.25, 0.25, 0.5], ["Ni", "2b", 0, 0.5, 0], ["Ni", "2c", 0, 0, 0.5], ["Ni", "4e", 0.25, 0.25, 0], ["Sb", "2d", 0, 0.5, 0.5], ["O", "4i", 0.25, 0, 0.7669], ["O", "4i", 0.2611, 0, 0.2563], ["O", "8j", 0.0015, 0.2644, 0.2659]], "relaxed_in": "r²SCAN+U (U = 2.4 eV on Ni)", "before_relaxation": {"source": "a calculated one from the Materials Project", "space_group": "C2/m", "cell": {"a": 10.272, "b": 6.054, "c": 6.056, "beta": 125.62}, "sites": [["Li", "2a", 0, 0, 0], ["Li", "4f", 0.25, 0.25, 0.5], ["Ni", "2b", 0, 0.5, 0], ["Ni", "2c", 0, 0, 0.5], ["Ni", "4e", 0.25, 0.25, 0], ["Sb", "2d", 0, 0.5, 0.5], ["O", "4i", 0.2501, 0, 0.7663], ["O", "4i", 0.2609, 0, 0.2565], ["O", "8j", 0.0009, 0.2633, 0.2644]]}}, "values": {"formation_energy_eV_per_atom": -1.648, "energy_above_hull_meV_per_atom": 38, "band_gap_eV": 2.29, "gap_is_direct": true, "least_direct_gap_eV": 2.29, "density_g_per_cm3": 5.6, "volume_Å3_per_atom": 9.37, "magnetic_order": "ferrimagnetic", "kind_of_order_is_decided_in_this_method": true, "net_moment_μB_per_formula_unit": 4.0, "formation_energy_with_spin_orbit_eV_per_atom": -1.645, "band_gap_with_spin_orbit_eV": 2.29, "dimensions_of_bonding": 3, "is_polar": false, "nearest_neighbours_Å": {"Sb–O": 1.98, "Li–O": 2.06, "Ni–O": 2.06}, "neighbours": {"Li1": "6 O (2 at 2.16 and 4 at 2.25 Å) [LiO₆ octahedron]", "Li2": "6 O (2 at 2.06, 2 at 2.15 and 2 at 2.20 Å) [LiO₆ octahedron, angles 85 to 95°]", "Ni1 and Ni2": "6 O at 2.07 to 2.13 Å [NiO₆ octahedron, angles 83 to 97°]", "Ni3": "6 O (2 at 2.06, 2 at 2.09 and 2 at 2.11 Å) [NiO₆ octahedron, angles 84 to 96°]", "Sb": "6 O (2 at 1.98 and 4 at 2.00 Å) [SbO₆ octahedron]", "O1": "4 Ni (2 at 2.06 and 2 at 2.07 Å) and 2 Li at 2.20 Å", "O2": "1 Sb at 1.98 Å, 2 Ni at 2.11 Å and 3 Li (2 at 2.15 and 1 at 2.16 Å)", "O3": "1 Sb at 2.00 Å, 2 Li at 2.06 and 2.25 Å and 3 Ni (1 at 2.09 and 2 at 2.13 Å)"}, "shortest_distances_of_other_pairs_Å": {"Li–Ni": 2.96, "Li–Sb": 2.96, "Ni–Ni": 2.96, "Li–Li": 2.98, "Ni–Sb": 2.98}, "lowest_mixture_of_other_formulas": [{"formula": "Li3Ni2SbO6", "space_group": "C2/m", "share_of_atoms": 0.75, "formation_energy_eV_per_atom": -1.836, "structure_is_from": "the Materials Project"}, {"formula": "NiO", "space_group": "Fm-3m", "share_of_atoms": 0.25, "formation_energy_eV_per_atom": -1.234, "structure_is_from": "the Materials Project"}], "energy_above_that_mixture_meV_per_atom": 38}, "notes_on_the_results": {"notes": ["Through its 6 O, Li1 shares edges with 4 Li and 8 Ni, and corners with 6 Sb. Through its 6 O, Li2 shares edges with 4 Li, 6 Ni and 2 Sb, and corners with 6 Ni. Through their 6 O, Ni1 and Ni2 each share edges with 6 Li, 4 Ni and 2 Sb, and corners with 6 Ni (Ni–O–Ni 173 to 174°). Through its 6 O, Ni3 shares edges with 4 Li, 6 Ni and 2 Sb, and corners with 6 Li. Through its 6 O, Sb shares edges with 4 Li and 8 Ni, and corners with 6 Li.", "Occupations of the d shells' natural orbitals, out of 1 for each spin, with U = 2.4 eV on Ni: Ni1, majority 1.00 × 3, 0.99 × 2 and minority 1.00 × 2, 0.99, 0.18, 0.13; Ni2, majority 1.00 × 3, 0.99 × 2 and minority 1.00 × 2, 0.99, 0.18, 0.13; Ni3, majority 1.00 × 5 and minority 1.00 × 2, 0.99, 0.18, 0.14.", "The band gap is direct, at Γ. Both edges of the gap belong to the majority spin."]}, "run_times": {"relaxation_and_ground_state": ["The learned potential PET-OMat, first guess at the structure, which DFT may not use (16 atoms): 8 s on 4 vCPUs (Intel Xeon).", "r²SCAN+U single point, 18 runs: from 5 s (16 atoms, 48 k-points, light settings) to 36 s (16 atoms, 240 k-points, spin-polarised) on 4 vCPUs, summing to 5.0 min.", "r²SCAN+U single point (16 atoms, 240 k-points, spin-polarised): 10 s on 16 vCPUs (AMD EPYC).", "r²SCAN+U relaxation (16 atoms, 4×4×4 k-mesh, spin-polarised, 5 steps): 11 s on 16 vCPUs (Intel Xeon).", "r²SCAN+U single point with band energies, 3 runs (16 atoms, spin-polarised): from 8 s (48 k-points, bands at 12 k-points) to 24 s (240 k-points, bands at 134 k-points) on 16 vCPUs, summing to 46 s.", "r²SCAN+U+SOC single point with band energies (16 atoms, 48 k-points, bands at 12 k-points): 4.3 min on 4 vCPUs (Intel Xeon).", "Together these used 55 vCPU-minutes."]}}